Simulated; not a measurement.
{"formula": "Sr5AgO6", "space_group": "C2/m", "property": "orbital make-up of the electronic states", "method": {"name": "r²SCAN, with Löwdin's projections of the states", "program": "our DFT code", "known_error": "In our tests on 61 crystals, our DFT code and VASP agreed within 0.05 eV on a centre and 1 point on a share nine times in ten, but another choice of orbitals often changes a share by 10 to 60% of itself, and typically moves a centre by 0.1 eV, or by 0.3 for an early metal's d and 0.7 for a metal's p."}, "notes": ["Our DFT code projects the states on free atoms' orbitals, made orthogonal by Löwdin's method, and our own script averages over energy, so counts and shares are approximate.", "A shell's centre is the mean energy of the middle 80% of its filled states, over all its element's atoms, and its marks are the means around their 10% and 90% points. Its count includes its share of the bonds, so a formally empty shell has one too.", "What a shell has below the lowest energy that is counted, as in the 2s bands of N, O and F, is left out, so its count can be short.", "Energies are from the valence-band top, and states are counted down to −12 eV. A shell may have gaps between its marks, so its centre is a mean and needn't be a level. Weight in a distant band can pull a mark far out, and the centre too.", "The shares of the highest filled and the lowest empty state are means over any states that are degenerate with them. Those within 0.3 eV can differ, since a flatter band nearby can outweigh that state.", "The rest of the states lies in shells that aren't named, such as most elements' outer s, or in no orbital, as between the atoms. Most metals' empty p shells aren't projected on, so their neighbours' counts and shares take in part of that weight.", "The empty d shell of Sr is projected on for the shares, and not for the counts.", "The d shell of Sr is wide enough to take in part of the neighbours' states, so its weight in the filled states can be too high.", "The remaining notes are on the crystal's structure and ground state.", "r²SCAN can choose the wrong magnetic order, or give one to a crystal that really has none."], "caution": "The crystal's structure or ground state is in some doubt; see the notes after the results.", "structure": {"cell": {"a": 6.353, "b": 10.61, "c": 6.352, "beta": 112.22}, "sites": [["Ag", "2a", 0, 0, 0], ["Sr", "2d", 0, 0.5, 0.5], ["Sr", "4g", 0, 0.3361, 0], ["Sr", "4h", 0, 0.1616, 0.5], ["O", "4i", 0.2633, 0, 0.7289], ["O", "8j", 0.2371, 0.1623, 0.2406]], "relaxed_in": "r²SCAN", "starting_structure": "a calculated one from the Alexandria database"}, "values": {"filled_shells": {"Ag 4d": {"electrons_per_atom": 9.6, "centre_eV": -2.98, "lower_mark_eV": -3.6, "upper_mark_eV": -1.1}, "O 2p": {"electrons_per_atom": 5.3, "centre_eV": -1.35, "lower_mark_eV": -2.6, "upper_mark_eV": -0.6}}, "shares_within_0.3_eV_of_the_valence_band_top_percent": {"O 2p": 73, "Ag 4d": 20, "Sr 4d": 3, "the rest": 4}, "shares_within_0.3_eV_of_the_conduction_band_bottom_percent": {"O 2p": 63, "Ag 4d": 29, "Sr 4d": 4, "the rest": 4}, "shares_of_the_highest_filled_state_percent": {"O 2p": 77, "Ag 4d": 16, "Sr 4d": 3, "the rest": 4}, "shares_of_the_lowest_empty_state_percent": {"O 2p": 62, "Ag 4d": 29, "Sr 4d": 4, "the rest": 5}}, "ground_state": {"method": "r²SCAN", "program": "our DFT code", "energy_above_hull_meV_per_atom": 78, "magnetic_order": "antiferromagnetic", "kind_of_order_is_decided_in_this_method": false}, "notes_on_the_results": {"notes": ["The remaining notes are on the crystal's structure and ground state.", "The magnetic order is undecided, since the lowest states are too close to rank with confidence.", "The gap depends on the order: in r²SCAN and on the same k-points, another state, with a net moment of 1.0 μB per formula unit, has a gap that is 0.14 eV narrower.", "Without a U, the gap in r²SCAN of a compound with moments on an open d shell can be several times too narrow."]}, "run_times": {"this_property": ["Our DFT code, r²SCAN single point with density of states, 2 runs (24 atoms, 108 k-points, 500-point k-mesh for the density of states, spin-polarised): 68 to 97 s each on 16 vCPUs (AMD EPYC).", "Of these, the runs added for the analysis of the shells (methods run: r²SCAN) used 18 vCPU-minutes.", "Of these, the runs added for the analysis of the band edges (methods run: r²SCAN) used 26 vCPU-minutes.", "A calculation may also rest on runs that weren't added for it."]}}